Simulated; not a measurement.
{"material": "amorphous LiTaO₃", "nominal_atomic_percent": {"Li": 20.0, "O": 60.0, "Ta": 20.0}, "how_its_cells_were_made": "The learned potential PET-MAD-S 1.6 cooled 6 melts of about 100 atoms (starting temperature 4300 to 4500 K) at 120 K/ps, with its pressure corrected to DFT's, to 45% of their starting temperature, and then to 300 K in a few ps. VASP, in r²SCAN+rVV10 without spin, then relaxed each glass's atoms and volume at 0 K. Springs kept the hot anions from pairing. So fast a quench leaves more disorder than a real glass has, and the composition may really crystallise or unmix.", "cells": 6, "density": {"method": "The volume that VASP's r²SCAN+rVV10 gave after the learned potential's quench.", "known_error": "It was 4% from the measured density (root mean square) in 45 oxide glasses and dense films.", "g_per_cm3": 6.44}, "thermal_conductivity": {"method": "Calculated by the harmonic theory of Allen and Feldman, in r²SCAN+rVV10 without spin, by our plane-wave PAW DFT code. That relaxed each cell's atoms again at its volume, to 0.003 eV/Å, and found its force constants by perturbation theory, at 500 eV and Γ. They were interpolated to 4×4×4 wavevectors, with the long-ranged forces of the Born charges. A mode's diffusivity sums its couplings to the others by the heat flux, and we gave that sum's delta function a Gaussian's standard deviation of 1.2 meV, which is four spacings of the lower half of the modes. The modes have Bose–Einstein statistics, and the structure is frozen at every temperature. Anharmonicity, the long free paths of sound waves, any electrons' heat and a film's interfaces are left out.", "known_error": "It usually reads low, and it failed its check on films. For about 55 bulk oxide glasses at room temperature, it gave a median 0.8 of the measured value, and 0.65 to 1.1 for eight in ten. About a quarter of those were measured as diffusivities, which we multiplied by our own heat capacities. For 19 oxide and nitride films the median was 0.8 too, but that range was 0.5 to 1.6, and it predicted the changes between one laboratory's films no better than assuming none. In–Zn and In–Ga–Zn oxides read 0.45 to 0.75, and no oxide of Hf or Zr could be checked. Other temperatures are nearly unchecked, and the cold values can be much lower still, as Si₃N₄'s was at 100 K.", "numerical_tests": "In tests on three to fourteen oxide cells each, other k-points, a higher cutoff or HSE06 moved the value at 300 K by under 2%. Twice the atoms moved Al₂O₃'s by 2%, and SiO₂'s by −1 ± 8%. VASP's force constants, with our own sum, agreed within 3% in two cells.", "at_300_k_w_per_m_k": 0.723, "its_standard_error_over_the_cells": 0.01, "by_cell_at_300_k_w_per_m_k": {"1": 0.711, "2": 0.732, "3": 0.746, "4": 0.668, "5": 0.724, "6": 0.759}, "thermal_diffusivity_at_300_k_mm2_per_s": 0.288, "by_temperature_w_per_m_k": {"100 K": 0.344, "150 K": 0.487, "200 K": 0.592, "250 K": 0.668, "300 K": 0.723, "400 K": 0.794, "500 K": 0.834, "600 K": 0.859}}, "minimum_thermal_conductivity": {"method": "Cahill and Pohl's formula, for comparison, with the speeds of sound from Voigt's averages of VASP's r²SCAN+rVV10 elastic constants. For those a learned potential proposed how the ions follow a strain.", "known_error": "For about 75 oxides and nitrides, the value at 300 K was a median 1.0 times the measured one, and 0.7 to 1.6 for eight in ten. Such cells' Young's moduli average about a fifth under the measured ones, so the speeds are probably a tenth low.", "longitudinal_and_transverse_speeds_km_per_s": [4.1, 2.29], "at_300_k_w_per_m_k": 0.84, "at_high_temperature_w_per_m_k": 0.91}, "thermodynamics": {"method": "Our harmonic sums over the same r²SCAN+rVV10 modes of our DFT code, at constant volume.", "known_error": "They weren't checked against measurements. They leave out anharmonicity, expansion, the glass transition and the configurational entropy.", "heat_capacity_j_per_g_k": {"100 K": 0.157, "150 K": 0.239, "200 K": 0.305, "250 K": 0.354, "300 K": 0.39, "400 K": 0.438, "500 K": 0.466, "600 K": 0.483}, "vibrational_entropy_at_300_k_j_per_k_and_mole_of_atoms": 19.3, "zero_point_energy_mev_per_atom": 71.8}, "vibrations": {"method": "Our sums over the same harmonic r²SCAN+rVV10 modes and Allen–Feldman diffusivities of our DFT code, with the cells pooled. A participation ratio is 1 where all atoms share a mode's energy equally.", "known_error": "They weren't checked against measurements. In four cells of various glasses, VASP's wavenumbers agreed within about 5 cm⁻¹ (root mean square). So small a cell describes the lowest band poorly, and overstates a localised mode's participation ratio.", "columns": ["per cent of the modes", "their mean diffusivity in mm²/s", "per cent of the conductivity at 300 K", "their mean participation ratio at Γ", "per cent of the infrared intensity at Γ, by the Born charges of every cell"], "by_wavenumber_per_cm": {"0 to 50": [2.3, 0.681, 7.5, 0.21, 0.1], "50 to 100": [7.4, 0.396, 13.6, 0.2, 0.7], "100 to 150": [7.3, 0.284, 9.4, 0.27, 1.3], "150 to 200": [7.8, 0.274, 9.5, 0.36, 3.0], "200 to 250": [8.5, 0.303, 11.0, 0.39, 5.1], "250 to 300": [8.4, 0.313, 10.7, 0.37, 9.0], "300 to 350": [7.9, 0.302, 9.2, 0.35, 8.3], "350 to 400": [7.7, 0.264, 7.3, 0.36, 7.8], "400 to 450": [7.7, 0.221, 5.7, 0.3, 8.2], "450 to 500": [6.9, 0.194, 4.1, 0.24, 7.6], "500 to 550": [4.9, 0.175, 2.5, 0.18, 8.4], "550 to 600": [4.1, 0.182, 2.0, 0.17, 7.9], "600 to 650": [4.0, 0.204, 1.9, 0.17, 9.3], "650 to 700": [3.3, 0.237, 1.7, 0.17, 7.6], "700 to 750": [2.6, 0.243, 1.2, 0.18, 6.5], "750 to 800": [2.2, 0.288, 1.0, 0.16, 3.2], "800 to 850": [2.5, 0.251, 0.9, 0.17, 3.2], "850 to 900": [2.3, 0.198, 0.6, 0.13, 1.5], "900 to 950": [1.9, 0.116, 0.3, 0.1, 1.0], "950 to 1000": [0.5, 0.041, 0.0, 0.06, 0.2]}}, "dielectric_response": {"method": "Perturbation theory in r²SCAN+rVV10 by our DFT code, on a shifted 2×2×2 mesh, with the ions' part from the harmonic modes at Γ. One soft mode can dominate that part in a cell, so these are medians over every cell.", "known_error": "These weren't themselves checked against measurements. In 356 oxide cells both constants were a median 2% above those of a method in VASP, whose static constant erred by about 25% against measured oxides. That one was 1.6 to 1.8 times too high for five of nine films with much La or Zr, and only 0.4 to 0.6 of the four highest measured constants, those of Nb₂O₅, SrTa₂O₆, LaLuO₃ and a bismuth borate.", "electronic_dielectric_constant": 3.7, "static_dielectric_constant": 16.6, "mean_born_charges_e": {"Li": 1.16, "O": -2.19, "Ta": 5.43}}, "run_times": ["r²SCAN+rVV10 relaxation, perturbation theory with a field and Allen–Feldman sums in our DFT code, 6 runs (100 atoms): 474 to 606 s each on 16 vCPUs (AMD EPYC)."]}